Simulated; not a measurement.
{"formula": "BiIn2Se4", "space_group": "I4/m", "property": "refractive index and optical absorption", "method": {"name": "r²SCAN+rVV10 by independent particles, moved to HSE06's gap, without excitons, local fields, phonons or spin–orbit coupling", "program": "dft", "known_error": "We have no test on magnets, and in our tests on 54 other crystals with direct gaps over 1.2 eV, it missed the refractive index measured below the gap by 3% on average."}, "notes": ["In a magnet one shift for all transitions is crude, and those within an ion's own shell, which colour many such crystals, are missing. If p, d or f levels of Bi form a band edge, spin–orbit coupling mixes them, which can brighten a weak or forbidden transition, though not one that parity forbids.", "The onsets share the error of HSE06's gap. We have no test on such magnets, and in our tests on 44 magnetic insulators of 3d metals HSE06 missed the measured gap by 0.7 eV on average.", "The remaining notes are on the crystal's structure and ground state.", "Without spin–orbit coupling, the gap in r²SCAN+rVV10 of a compound of Pb, Bi or Po can be far wider than the real one, as it is in PbTe and Bi₂Te₃.", "With spin–orbit coupling a gap in r²SCAN+rVV10 is usually too narrow, so it needn't be nearer the real one than the gap without.", "r²SCAN+rVV10 can choose the wrong magnetic order, or give one to a crystal that really has none."], "caution": "Some of these results are doubtful; see the notes after them.", "structure": {"cell": {"a": 7.779, "c": 6.863}, "sites": [["Bi", "2a", 0, 0, 0], ["In", "4d", 0, 0.5, 0.25], ["Se", "8h", 0.1889, 0.3306, 0]], "relaxed_in": "r²SCAN+rVV10", "starting_structure": "a calculated one from the Alexandria database"}, "values": {"refractive_index_at_long_wavelengths": 2.87, "electronic_permittivity": 8.21, "refractive_index_at_589_nm": 3.28, "refractive_index_at_589_nm_by_polarisation": {"across c": 3.49, "along c": 2.83}, "birefringence_at_long_wavelengths": 0.285, "birefringence_at_589_nm": 0.684, "abbe_number": null, "onset_of_direct_absorption_at_1_per_μm_eV": 1.74, "onset_above_band_gap_eV": 0.21, "onset_of_direct_absorption_at_10_per_μm_eV": 2.69, "direct_absorption_at_589_nm_per_μm": 2.2, "efficiency_of_an_ideal_solar_cell_0.5_μm_thick_by_direct_absorption_percent": 22.7}, "ground_state": {"method": "r²SCAN+rVV10", "program": "dft", "energy_above_hull_meV_per_atom": 82, "magnetic_order": "antiferromagnetic"}, "notes_on_the_results": {"notes": ["Every transition is moved up by 0.42 eV, which makes the least direct gap 1.73 eV, as in HSE06. The band gap in HSE06 is 1.53 eV, and without phonons nothing is absorbed between the two.", "The transition across r²SCAN+rVV10's least direct gap is weak: its Kane energy 2|p|²/m is 0.02 eV, as a mean over polarisations (0.03 across c and 0.00 along c). The first transition at that point whose mean Kane energy is 1 eV or more lies 2.07 eV higher.", "Up to 9 eV, the mean ε₂, smoothed by 0.1 eV, has peaks of 1.4 at 1.8 eV, 15 at 4.1 eV and 7.3 at 7.0 eV.", "Light of 589 nm lies above the direct gap, so the index there is the real part of a complex one, which we haven't tested and which can change fast with the wavelength. The mean index rises by 0.5443 from 656 to 486 nm, for an Abbe number of 4.2, which doesn't count, since the crystal absorbs at or near those wavelengths.", "Sunlight (AM1.5G) offers 27.9 mA/cm² above the band gap of 1.53 eV, of which a film 500 nm thick on a mirror, with no reflection at its front, absorbs 20.1 by direct transitions. With only the radiative loss of a perfect absorber with that gap, a film's efficiency would be 22.7%.", "The order of its spins splits polarisations that the given structure makes alike, so the spread of the onsets is unsure, and the birefringence may owe something to that order.", "Spin–orbit coupling, which is left out, narrows the band gap by an estimated 0.27 eV, and may move the onsets by as much. The absorption at 589 nm could then be much stronger.", "The remaining notes are on the crystal's structure and ground state.", "The crystal lies 82 meV per atom above another structure of this formula, one built by analogy with a form of BiGa₂Se₄, in space group P4/nnc."]}, "run_times": {"this_property": ["HSE06 single point with band energies (14 atoms, 18 k-points, bands at 7 k-points, spin-polarised): 43 s on 16 vCPUs (AMD EPYC).", "r²SCAN+rVV10 single point with independent-particle optics (14 atoms, 96 k-points, 24-point k-mesh for the optics, 178 bands, k·p interpolation between the k-points, spin-polarised): 55 s on 16 vCPUs (AMD EPYC).", "r²SCAN+rVV10 single point with independent-particle optics (14 atoms, 96 k-points, 1 k-point for the optics, 23 empty bands, spin-polarised): 39 s on 16 vCPUs (AMD EPYC).", "Together these used 37 vCPU-minutes."]}}